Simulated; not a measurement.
{"formula": "La2PdAs", "space_group": "Cmcm", "property": "Bader charges", "method": {"name": "r²SCAN+rVV10, with Bader's analysis of the density", "program": "our DFT code", "known_error": "In our tests on over 100 crystals, our DFT code's and VASP's mean charges of an element differed by 0.01 e in the median, and by about 0.3 e at most, in perchlorates, where our DFT code's match a calculation with all the electrons."}, "notes": ["Sites are numbered by element in the order of the structure's list, and are given only where an element's atoms differ by 0.05 e or more.", "A Bader charge is not an oxidation state: in a salt it's usually smaller, and in an alloy it also counts how the atoms share the space.", "Our own script averages the atoms' charges, and gives any maximum of the density on a bond between two like atoms of a non-metal or metalloid to those atoms.", "Electrons between the atoms, as in an electride, count as an atom's unless the density has a maximum there."], "structure": {"cell": {"a": 4.178, "b": 24.14, "c": 4.387}, "sites": [["La", "4c", 0, 0.0642, 0.25], ["La", "4c", 0, 0.3134, 0.25], ["Pd", "4c", 0, 0.4615, 0.25], ["As", "4c", 0, 0.1872, 0.25]], "relaxed_in": "r²SCAN+rVV10", "starting_structure": "a calculated one from the Alexandria database"}, "values": {"mean_charges_e": {"La": 1.51, "Pd": -1.31, "As": -1.72}, "charges_of_unlike_sites_e": {"La1": 1.44, "La2": 1.58}, "mean_basin_volumes_Å3": {"La": 23.7, "Pd": 29.1, "As": 34.1}}, "ground_state": {"method": "r²SCAN+rVV10", "program": "our DFT code", "energy_above_hull_meV_per_atom": 59, "magnetic_order": "none"}, "run_times": {"this_property": ["Our DFT code, r²SCAN+rVV10 single point with Bader charges (8 atoms, 480 k-points): 13 s on 16 vCPUs (AMD EPYC)."]}}